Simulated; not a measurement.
{"formula": "Sc6Cu2Au", "space_group": "Immm", "property": "relaxed structure and formation energy", "method": {"name": "r²SCAN", "program": "our DFT code", "known_error": "On alloys and other crystals with few anions or none in our tests, it missed measured formation enthalpies by 0.05 eV per atom and volumes by 1.5% on average. Its competing phases and elements may have used any of our builds. Put on one zero, their energies agreed within 0.13 meV per atom in nine of ten, but about one magnetic run in fifty ended in another state."}, "notes": ["A learned potential took the relaxation's first steps, and DFT finished it. No distortion of lower symmetry was looked for, except any that an order of spins or orbitals brings, so the crystal may be unstable against one.", "The values with spin–orbit coupling rest on a further run, with no atom moved and the spins started along c. All the others leave it out. In our tests on six compounds, our DFT code and VASP differed by 0.01 eV per atom on average in the coupling's effect on the formation energy.", "The hull is built from a list of measured and predicted phases of these elements, in the same method. Most of those were relaxed by a learned potential and then loosely by DFT, which in a few left the potential's cell as it was.", "In our tests the cohesive energies of 22 transition metals missed by 0.4 eV per atom on average, and a compound carries its elements' errors in proportion.", "The states at the Fermi level are averaged over about 0.1 eV.", "A label such as Sc1 counts that element's sites, in the structure's order.", "The formation energy is relative to hcp Sc (ferromagnetic in r²SCAN, unlike the real metal; the moments lower that metal by about 40 meV per Sc atom), fcc Cu and fcc Au.", "Our list of phases has no other structure of this formula, so none was compared."], "caution": "Some of these results are doubtful; see the notes after them.", "structure": {"cell": {"a": 8.867, "b": 8.983, "c": 9.107}, "sites": [["Sc", "8l", 0, 0.2158, 0.1747], ["Sc", "8m", 0.299, 0, 0.2427], ["Sc", "8n", 0.3164, 0.2764, 0], ["Cu", "4e", 0.1386, 0, 0], ["Cu", "4i", 0, 0, 0.3714], ["Au", "2b", 0, 0.5, 0.5], ["Au", "2d", 0.5, 0, 0.5]], "relaxed_in": "r²SCAN", "before_relaxation": {"source": "a calculated one from the Alexandria database", "space_group": "Immm", "cell": {"a": 8.883, "b": 9.039, "c": 9.162}, "sites": [["Sc", "8l", 0, 0.2171, 0.1755], ["Sc", "8m", 0.2988, 0, 0.2442], ["Sc", "8n", 0.3169, 0.2748, 0], ["Cu", "4e", 0.1393, 0, 0], ["Cu", "4i", 0, 0, 0.3703], ["Au", "2b", 0, 0.5, 0.5], ["Au", "2d", 0.5, 0, 0.5]]}}, "values": {"formation_energy_eV_per_atom": -0.324, "energy_above_hull_meV_per_atom": 51, "cohesive_energy_eV_per_atom": 4.25, "band_gap_eV": 0.0, "states_at_fermi_level_per_eV_per_atom": 0.79, "unenhanced_sommerfeld_coefficient_mJ_per_K2_per_mol_of_atoms": 1.85, "density_g_per_cm3": 5.44, "volume_Å3_per_atom": 20.15, "magnetic_order": "ferromagnetic", "kind_of_order_is_decided_in_this_method": false, "net_moment_μB_per_formula_unit": 0.6, "formation_energy_with_spin_orbit_eV_per_atom": -0.336, "band_gap_with_spin_orbit_eV": 0.0, "states_at_fermi_level_with_spin_orbit_per_eV_per_atom": 0.78, "dimensions_of_bonding": 3, "is_polar": false, "nearest_neighbours_Å": {"Cu–Cu": 2.34, "Sc–Cu": 2.63, "Sc–Au": 2.84}, "neighbours": {"Sc1": "3 Cu (1 at 2.64 and 2 at 2.79 Å), 1 Au at 3.01 Å and 9 Sc at 3.18 to 3.38 Å", "Sc2": "2 Cu at 2.63 and 2.90 Å, 2 Au at 2.84 and 2.94 Å and 9 Sc at 3.20 to 3.56 Å", "Sc3": "3 Cu (2 at 2.84 and 1 at 2.94 Å), 2 Au at 2.97 and 3.45 Å and 9 Sc at 3.25 to 3.38 Å", "Cu1": "1 Cu at 2.46 Å, 8 Sc (2 at 2.63, 4 at 2.79 and 2 at 2.94 Å) and 1 Au at 3.20 Å", "Cu2": "1 Cu at 2.34 Å and 8 Sc (2 at 2.64, 4 at 2.84 and 2 at 2.90 Å)", "Au1": "8 Sc (4 at 2.84 and 4 at 2.97 Å) and 2 Cu at 3.20 Å", "Au2": "12 Sc (4 at 2.94, 4 at 3.01 and 4 at 3.45 Å) [icosahedron]"}, "lowest_mixture_of_other_formulas": [{"formula": "Sc2Cu", "space_group": "Pnma", "share_of_atoms": 0.667, "formation_energy_eV_per_atom": -0.205, "structure_is_by_analogy": true}, {"formula": "Sc2Au", "space_group": "Pnma", "share_of_atoms": 0.333, "formation_energy_eV_per_atom": -0.715, "structure_is_from": "the Materials Project"}], "energy_above_that_mixture_meV_per_atom": 51}, "notes_on_the_results": {"notes": ["The magnetic order is undecided, since the lowest states are too close to rank with confidence. DFT often gives a metal weak moments that the real one lacks, so this one's may not be real."]}, "run_times": {"relaxation_and_ground_state": ["The learned potential PET-MAD, first guess at the structure, which DFT may not use (18 atoms): 16 s on 4 vCPUs (Intel Xeon).", "Our DFT code, r²SCAN single point, 2 runs (18 atoms): 22 s (96 k-points, light settings) and 34 s (3×3×3 k-mesh, spin-polarised) on 4 vCPUs (Intel Xeon).", "Our DFT code, r²SCAN single point, 8 runs (18 atoms): from 9 s (256 k-points) to 28 s (96 k-points, spin-polarised, light settings) on 16 vCPUs, summing to 2.8 min.", "Our DFT code, r²SCAN relaxation (18 atoms, 108 k-points, 6 steps): 14 s on 16 vCPUs (AMD EPYC).", "Our DFT code, r²SCAN single point with band energies (18 atoms, 256 k-points, bands at 102 k-points, spin-polarised): 95 s on 16 vCPUs (Intel Xeon).", "Our DFT code, r²SCAN single point with density of states (18 atoms, 4×4×4 k-mesh, 8×8×8 k-mesh for the density of states, spin-polarised): 18 s on 16 vCPUs (AMD EPYC).", "Our DFT code, r²SCAN+SOC single point with density of states (18 atoms, 4×4×4 k-mesh, 8×8×8 k-mesh for the density of states): 75 s on 16 vCPUs (AMD EPYC).", "Together these used 1.7 vCPU-hours."]}}